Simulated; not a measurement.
{"formula": "Zn3Ga", "space_group": "I4/mmm", "property": "plasma frequency and Fermi velocity", "method": {"name": "r²SCAN", "program": "The DFT code and BoltzTraP2 26.3.1", "known_error": "In our tests on 28 metals, its plasma frequencies missed the measured ones by 13% in the median and were mostly too high, most of all in the magnets Fe and FeSn, at 1.7 and 2.6 times the measured."}, "notes": ["BoltzTraP2 interpolated the bands from 2041 irreducible k-points. The sums over the Fermi surface are at 300 K, without spin–orbit coupling. The plasma frequency is Drude's, unscreened. All electrons are taken to have one mean free path λ, which isn't calculated. Correlations that make electrons heavier are left out."], "values": {"plasma_frequency_eV": 11.32, "rms_fermi_velocity_1e5_m_per_s": 16.4, "resistivity_times_mean_free_path_1e-16_ohm_m2": 6.44, "lowest_plasma_frequency_eV": 11.07, "highest_plasma_frequency_eV": 11.44, "resistivity_times_mean_free_path_along_best_axis_1e-16_ohm_m2": 6.25, "resistivity_times_mean_free_path_along_worst_axis_1e-16_ohm_m2": 6.86}, "structure": {"cell": {"a": 3.913, "c": 7.872}, "sites": [["Zn", "2a", 0, 0, 0], ["Zn", "4d", 0, 0.5, 0.25], ["Ga", "2b", 0, 0, 0.5]], "relaxed_in": "r²SCAN", "starting_structure": "a calculated one from the Alexandria database"}, "ground_state": {"method": "r²SCAN", "program": "dft", "energy_above_hull_meV_per_atom": 65, "magnetic_order": "none"}, "notes_on_the_results": {"notes": ["The plasma frequency is 11.44 eV in the ab plane and 11.07 along c, with a root mean square of 11.32. On their own k-mesh, these sums have 0.27 states per eV and atom at the Fermi level.", "The resistivity times λ is 6.25 × 10⁻¹⁶ Ω m² in the ab plane and 6.86 along c, with a harmonic mean of 6.44."]}, "run_times": {"this_property": ["r²SCAN single point with band energies, 6 runs (4 atoms, 800 k-points): from 9 s (bands at 114 k-points) to 18 s (bands at 320 k-points) on 4 vCPUs (Intel Xeon), summing to 79 s.", "r²SCAN single point with band energies, 2 runs (4 atoms, 800 k-points): 12 s (bands at 1,020 k-points) and 13 s (bands at 1,021 k-points) on 16 vCPUs (Intel Xeon).", "BoltzTraP2, band interpolation and Boltzmann transport, 4 runs (4 atoms, 5 bands): from 7 s (114 irreducible k-points) to 27 s (2,041 irreducible k-points) on 4 vCPUs (AMD EPYC), summing to 52 s.", "Together these used 15 vCPU-minutes."]}}